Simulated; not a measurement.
{"reaction": "[Sn(C₂H₆O₇P₂)(OH)(H₂O)]⁻ ⇌ [Sn(C₂H₄O₇P₂)(H₂O)₂]²⁻ + H⁺", "what": "Loss of a proton from Sn(II) with 1 × 1-hydroxyethane-1,1-diphosphonate, at a net charge of −1", "ligand": {"name": "1-hydroxyethane-1,1-diphosphonate", "as_a_neutral_molecule": "C₂H₈O₇P₂", "SMILES_without_its_movable_protons,_and_with_its_donors_numbered": "[O-:1]P([O-:2])(=[O:3])C(C)([O-:7])P([O-:4])([O-:5])=[O:6]"}, "about": "An equilibrium in water at 25 °C and infinite dilution, of the sort that decides what wet etches, cleans and polishes dissolve and keep in solution. A complex here has one central atom, and is given in its lowest form found, with whatever number of bound waters that has. Ions and ligands are crossed to fill series, so many of these species would really precipitate, polymerise or react further, or form too slowly to be seen, and none of that is considered.", "series": ["Loss of a proton from M(II) with 1 × 1-hydroxyethane-1,1-diphosphonate, at a net charge of −1", "Loss of a proton from Sn(II) with 1 × L, at a net charge of −1", "Loss of a proton from Sn(II) with n × 1-hydroxyethane-1,1-diphosphonate, at a net charge of +1 − 2n", "Loss of a proton from Sn(II) with 1 × 1-hydroxyethane-1,1-diphosphonate, at a net charge of q"], "method": {"solvent": "There are two models of the water, both inside a continuum. The fuller one gives each solute 12 explicit outer waters, beyond any that are bound to its centre. The other has no outer waters. The continuum has no hydrogen bonds, and hydrates small or highly charged ions too weakly, so without outer waters a reaction that neutralises charge is often too favourable by many powers of ten.", "structures": "The learned potential OrbMol-v2, with a cheap continuum and corrections from DFT, searched the number of bound waters, the donors, the protons' places, the shape and the conformation. The lowest forms were then relaxed in B3LYP-D4 by PySCF, in C-PCM water with SMD's radii, with def2-SVP on H to F, def2-TZVP on heavier atoms (less the main groups' f functions), and diffuse functions on N, chalcogens and halogens. They were ranked by their free energy in ωB97M-V, the main method, less 8 kJ/mol for each bound water, which is our estimate of its gain from outer waters. The lowest was given outer waters, as were any close second and any likely form with one or two more bound waters, which may last only among outer ones. The lowest of those was then taken, by that method and the potential's vibrations, or by DFT's own where those were in doubt. It's used in every method. The model with no outer waters uses the form from which that cluster was begun, which needn't be its own lowest. Except under its clusters, a species is described below as it is with no outer waters.", "outer_waters": "The learned potential searched about 250 arrangements of the outer waters on that form, and B3LYP-D4 relaxed the whole of the likeliest cluster in which the solute keeps its protons and ligands. Its vibrations are from one-sided differences of DFT's forces, less the potential's estimate of their anharmonic error. A solute X has the chemical potential of X(H₂O)₁₂, less that of (H₂O)₁₂ at a twelfth of the liquid's concentration. One minimum so stands for the liquid's many arrangements. Bound waters may come off as it relaxes, which leaves more than 12 outer ones, and those further ones are subtracted at water's own chemical potential. The solute's conformation isn't searched again among the waters, so it may keep an inner hydrogen bond that they would really open. A free ligand, or an ion with only water's ligands, usually has the mean of two or three independent searches. Any CCSD(T) value with outer waters is ωB97M-V's, plus what CCSD(T) changes in the reaction without them, in which each proton is for this counted as H₃O⁺ less H₂O. There is none if a species has another form among the waters.", "free_energies": "All methods share the terms for nuclear motion: a rigid rotor with B3LYP-D4's unscaled harmonic vibrations, from differences of its forces, with Grimme's free-rotor entropy for modes under about 100 cm⁻¹. Small imaginary wavenumbers, which waters' nearly free turns often give, count as real. The terms include the spin's multiplicity and the symmetry number, which for a complex and its clusters is that of its donors on the nearest ideal polyhedron, halved if it's chiral and its ligand isn't. A linear complex has the whole molecule's, if that is larger. Other forms, conformers and orbital degeneracy aren't counted. Solutes are at 1 mol/L, and water is the pure liquid.", "energies": "Final energies are single points by PySCF, in the def2-TZVPD basis with density fitting, in SMD's continuum of water at 25 °C, with SMD18's radii for Br and I and at least 2 Å for each metal. Elements past Kr have def2's scalar-relativistic core potentials, and there is no other relativity, no spin–orbit coupling and no counterpoise correction. The second continuum is C-PCM, with 1.2 times the van der Waals radii (1.32 Å for H, and at least 2.4 Å for metals) and no surface tensions. The values in a vacuum are on the same structures. There most ions with two or more negative charges don't bind their last electrons, which only the basis holds in. CCSD(T) is a composite estimate of its basis limit in a vacuum, with ωB97M-V's solvation energy added: Hartree–Fock in quadruple zeta, MP2's correlation extrapolated from triple and quadruple zeta (both by PySCF), and Psi4's DLPNO-CCSD(T) less its local MP2 in triple zeta, with its normal cut-offs, but for a tight one on pairs and looser ones on triples. The bases are jun-cc-pV(n+d)Z for H, B to F and Al to Cl, cc-pwCVnZ for the d block, and aug-cc-pwCVnZ less its highest diffuse shell for the heavier p block, with core potentials from Cu on. The d block's outer cores and the heavier p block's d shells are correlated, and other cores are frozen. On 14 small reactions of ours, the local approximation was 0.014 eV (0.6% of their mean size) from canonical CCSD(T) on average, and at most 0.04 eV (3%), and bound every complex a little too weakly.", "water": "With outer waters, a water molecule's chemical potential is the step from (H₂O)₁₂ to (H₂O)₁₃, by the means of about 16 searches of each. Without them, it's that of one molecule in the continuum, at 55.34 mol/L.", "protons": "With outer waters, the proton's chemical potential is calculated, as the step from (H₂O)₁₂ to H⁺(H₂O)₁₂. Without them it isn't calculated: its hydration free energy is −1112.5 kJ/mol, which Tissandier and colleagues derived from measurements (as given by Kelly, Cramer and Truhlar, J. Phys. Chem. B 111, 408).", "properties": "Charges, spins and Wiberg's bond orders are of ωB97M-V's orbitals in SMD, in intrinsic atomic orbitals that are built on the free atoms' Hartree–Fock orbitals. The frontier levels are that calculation's too, where the lowest empty one is often a diffuse state, and the dipole is about the centre of mass.", "tests": "Of 464 species that were searched again with twice the starts, 13 came out over 14 kJ/mol lower with outer waters, which is 2.5 powers of ten in a constant, and 13 as much higher. The largest fall was 25 kJ/mol. Of 925 searches of outer waters on ions that had several, 1 ended over 25 kJ/mol above their middle one, or the lower of two. Such a stray is left out, but wouldn't be noticed in a complex with a ligand, which nearly always has only one. In 189 reactions with no outer waters, ωB97M-V/def2-QZVPPD was 2.9 kJ/mol from the main method on average (4.2% of their free energies' mean size). In 189 reactions with no outer waters, ωB97M-V by Psi4 was 0.9 kJ/mol from the main method on average (1.3% of their free energies' mean size).", "runs": "The runs below include those on rival forms, whose warnings needn't apply to the forms that are used."}, "results": [{"model": "with 12 outer waters", "equation": "[Sn(C₂H₆O₇P₂)(OH)(H₂O)]⁻ ⇌ [Sn(C₂H₄O₇P₂)(H₂O)₂]²⁻ + H⁺", "known_error": "Against 183 pKa values of complexes and oxoacids that were measured, or follow from measured constants, ωB97M-V's values with 12 outer waters were 1.6 powers of ten off on average (26% of their mean size), with a mean error of −0.3. The other methods' average misses were: PBE0-D3(BJ) 2.2, r²SCAN-D4 2.6, CCSD(T) 2.1 (on 81). Between like-charged cases that differ only in the ion or the ligand, the 1548 changes were off by 55% of their measured mean size, and 90% of the 1221 of a power of ten or more had the right sign. Within one oxidation state, the 563 changes were off by 80% of their measured mean size, and 85% of the 362 of a power of ten or more had the right sign. The check of ωB97M-V, whose marks were 2 powers of ten, 50% and 85%, was missed. For the 29 with this case's charges, the mean error was +0.0, with a standard deviation of 1.6. For the 5 with this ion, the mean error was −0.6, with a standard deviation of 1.8. For the 4 with this ligand, the mean error was +0.4.", "scatter": "Independent searches of one solute's outer waters scatter by about 6 kJ/mol, which here is a standard deviation of about 1.4 in the value.", "pKa": {"ωB97M-V": -1.2, "PBE0-D3(BJ)": -1.4, "r²SCAN-D4": -2.4, "CCSD(T)": -0.5}, "agreement": "The 4 methods agree in sign, and span 1.9, or 158% of ωB97M-V's value. They share the structures and the model of the water, whose errors aren't in that spread."}, {"model": "with no outer waters", "equation": "[Sn(C₂H₆O₇P₂)(OH)(H₂O)]⁻ ⇌ [Sn(C₂H₄O₇P₂)(H₂O)₂]²⁻ + H⁺", "known_error": "Against 184 pKa values of complexes and oxoacids that were measured, or follow from measured constants, ωB97M-V's values with no outer waters were 3.7 powers of ten off on average (61% of their mean size), with a mean error of −1.6. The other methods' average misses were: PBE0-D3(BJ) 3.7, r²SCAN-D4 3.6, LC-ωPBE-D3(BJ) 3.8, CCSD(T) 4.3 (on 98). Between like-charged cases that differ only in the ion or the ligand, the 1583 changes were off by 91% of their measured mean size, and 87% of the 1256 of a power of ten or more had the right sign. Within one oxidation state, the 564 changes were off by 118% of their measured mean size, and 85% of the 363 of a power of ten or more had the right sign. The check of ωB97M-V, whose marks were 2 powers of ten, 50% and 85%, was missed. For the 29 with this case's charges, the mean error was +2.8, with a standard deviation of 2.9. For the 5 with this ion, the mean error was −3.4, with a standard deviation of 1.6. For the 4 with this ligand, the mean error was +0.4.", "pKa": {"ωB97M-V": 7.0, "PBE0-D3(BJ)": 9.6, "r²SCAN-D4": 8.4, "LC-ωPBE-D3(BJ)": 9.6, "CCSD(T)": 9.3}, "agreement": "The 5 methods agree in sign, and span 2.6, or 37% of ωB97M-V's value. They share the structures and the model of the water, whose errors aren't in that spread.", "in_another_continuum": {"ωB97M-V in C-PCM": 10.6}}], "free_energy's_parts_kJ_per_mol": {"ωB97M-V energy in a vacuum": 1712.0, "ωB97M-V SMD solvation": -521.4, "the protons' cited hydration": -1112.5, "B3LYP-D4 nuclear motion, with spin and symmetry": -38.0, "total with no outer waters": 40.0, "ωB97M-V change to the model with outer waters": -46.6, "total with 12 outer waters": -6.6}, "species": [{"species": "[Sn(C₂H₆O₇P₂)(OH)(H₂O)]⁻", "spin": "singlet", "coordination_number": 4, "shape": "distorted seesaw", "opposite_each_other": ["H₂O and phosphoryl O of C₂H₆O₇P₂"], "bonds_to_the_centre": [{"donor": "phosphoryl O of C₂H₆O₇P₂", "B3LYP-D4_lengths_Å": [2.195, 2.264], "ωB97M-V_bond_orders": [0.43, 0.38]}, {"donor": "OH", "B3LYP-D4_lengths_Å": [2.162], "ωB97M-V_bond_orders": [0.51]}, {"donor": "H₂O", "B3LYP-D4_lengths_Å": [2.703], "ωB97M-V_bond_orders": [0.15]}], "ωB97M-V_charges_e": {"Sn": 1.1, "C₂H₆O₇P₂": -1.71, "H₂O": 0.08, "OH": -0.47}, "the_ligands'_movable_protons_are_on": {"phosphoryl O": 2, "alcohol O": 1}, "most_positive_proton": {"on": "O", "ωB97M-V_charge_e": 0.42, "B3LYP-D4_bond_length_Å": 0.971}, "ωB97M-V_levels_eV": {"highest filled": -9.432, "lowest empty": 0.799}, "ωB97M-V_dipole_D": 18.2, "ωB97M-V_SMD_solvation_energy_kJ_per_mol": -332.6, "CCSD_T1_diagnostic": 0.015, "B3LYP-D4_zero_point_energy_kJ_per_mol": 378.9, "symmetry_number": 0.5, "searched": {"relaxations by the learned potential": 308, "constitutions ranked by DFT": 32, "forms that DFT began to relax": 9}, "other_forms": [{"form": "[Sn(C₂H₆O₇P₂)(OH)]⁻", "spin": "singlet", "shape": "trigonal pyramidal", "donors": {"phosphoryl O of C₂H₆O₇P₂": 2, "OH": 1}, "the_ligands'_movable_protons_are_on": {"phosphoryl O": 2, "alcohol O": 1}, "free_energy_above_it_with_no_outer_waters_kJ_per_mol": {"ωB97M-V": -5.5, "PBE0-D3(BJ)": -6.2, "r²SCAN-D4": -2.9, "LC-ωPBE-D3(BJ)": -8.2}}, {"form": "[Sn(C₂H₅O₇P₂)(H₂O)₂]⁻", "spin": "singlet", "shape": "seesaw", "donors": {"phosphoryl O of C₂H₅O₇P₂": 2, "H₂O": 2}, "the_ligands'_movable_protons_are_on": {"alcohol O": 1, "phosphoryl O": 1}, "free_energy_above_it_with_no_outer_waters_kJ_per_mol": {"ωB97M-V": 4.6, "PBE0-D3(BJ)": 4.3, "r²SCAN-D4": 8.1, "LC-ωPBE-D3(BJ)": 4.2}}], "B3LYP-D4_harmonic_wavenumbers_cm⁻¹": "56 61 72 88 113 139 142 169 186 188 198 208 224 236 242 264 286 291 301 325 330 352 370 374 382 410 430 448 473 502 522 537 619 761 800 820 859 865 928 975 982 1009 1051 1117 1127 1174 1183 1288 1307 1363 1380 1434 1445 1574 2895 2992 3048 3136 3145 3754 3756 3809 3834", "B3LYP-D4_atoms_Å": "Sn 0.000 0.000 0.000; O 1.697 -1.218 0.674; P 3.205 -0.980 0.484; O 3.451 -0.635 -1.056; O 4.101 -2.100 0.885; C 3.657 0.562 1.422; C 3.661 0.237 2.918; O 4.998 0.930 1.062; P 2.545 2.027 1.131; O 1.093 1.547 1.240; O 2.806 2.456 -0.389; O 2.954 3.148 2.025; H 3.978 1.118 3.493; H 4.358 -0.588 3.122; H 2.658 -0.059 3.255; O -0.023 -2.028 -1.787; O 1.294 0.717 -1.577; H 0.873 0.739 -2.450; H -0.382 -2.835 -1.385; H 5.027 1.160 0.119; H 0.905 -2.243 -1.977; H 2.665 -0.137 -1.453; H 2.232 1.915 -1.020", "forms_compared_with_outer_waters": {"about": "Each is from its own search, and as DFT left it. Their free energies are by ωB97M-V and the learned potential's vibrations, and are unsure by about 10 kJ/mol. ", "forms": [{"form": "[Sn(C₂H₆O₇P₂)(OH)(H₂O)]⁻", "spin": "singlet", "shape": "seesaw", "donors": {"phosphoryl O of C₂H₆O₇P₂": 2, "H₂O": 1, "OH": 1}, "the_ligands'_movable_protons_are_on": {"phosphoryl O": 2, "alcohol O": 1}, "free_energy_kJ_per_mol": 0}, {"form": "[Sn(C₂H₆O₇P₂)(OH)]⁻", "spin": "singlet", "shape": "trigonal pyramidal", "donors": {"phosphoryl O of C₂H₆O₇P₂": 2, "OH": 1}, "the_ligands'_movable_protons_are_on": {"phosphoryl O": 2, "alcohol O": 1}, "free_energy_kJ_per_mol": 5}]}, "its_clusters_with_outer_waters": [{"hydrogen_bonds_given_to_the_outer_waters": 3, "hydrogen_bonds_taken_from_them": 9, "ωB97M-V_charge_on_them_e": -0.29, "B3LYP-D4_bonds_to_the_centre_Å": {"phosphoryl O of C₂H₆O₇P₂": [2.226, 2.333], "OH": [2.146], "H₂O": [2.69]}, "ωB97M-V_chemical_potential_less_that_with_no_outer_waters_kJ_per_mol": -2.0}], "the_first_cluster's_B3LYP-D4_atoms_Å": "Sn 0.000 0.000 0.000; O 1.678 -1.116 0.945; P 3.183 -0.784 0.929; O 3.590 -0.465 -0.569; O 4.087 -1.854 1.460; C 3.408 0.763 1.928; C 3.025 0.443 3.380; O 4.781 1.141 1.929; P 2.353 2.188 1.361; O 0.907 1.687 1.332; O 2.765 2.538 -0.141; O 2.656 3.380 2.217; H 3.171 1.333 4.007; H 3.671 -0.362 3.760; H 1.979 0.122 3.458; O 0.042 -2.112 -1.666; O 1.454 0.720 -1.405; H 1.238 0.478 -2.332; H 0.538 -2.906 -1.332; H 5.074 1.527 1.061; H -0.877 -2.411 -1.754; H 2.820 -0.020 -1.066; H 2.266 1.961 -0.808; O 6.918 0.168 -1.433; H 6.783 -0.592 -0.806; H 6.548 -0.134 -2.276; O -0.596 1.622 3.642; H -1.460 1.997 3.413; H -0.088 1.628 2.798; O 1.191 3.621 4.588; H 1.759 3.591 3.787; H 0.503 2.951 4.389; O 6.415 -4.356 -0.898; H 6.327 -4.258 -1.858; H 5.486 -4.430 -0.557; O 5.622 2.299 -0.350; H 4.719 2.366 -0.707; H 6.063 1.546 -0.823; O 5.139 4.540 1.518; H 5.477 3.860 0.908; H 4.271 4.180 1.803; O 7.089 -0.264 2.678; H 7.165 -0.901 1.942; H 6.241 0.193 2.490; O 1.329 -4.264 -0.606; H 1.023 -4.124 0.328; H 0.944 -5.109 -0.886; O 0.740 -3.491 1.924; H -0.197 -3.377 2.142; H 1.058 -2.589 1.681; O 3.992 -4.382 0.329; H 4.008 -3.494 0.757; H 3.116 -4.418 -0.111; O 6.618 -1.874 0.347; H 6.680 -2.743 -0.114; H 5.706 -1.867 0.722; O 0.860 -0.570 -3.817; H 0.536 -1.234 -3.165; H 0.077 -0.317 -4.329"}, {"species": "[Sn(C₂H₄O₇P₂)(H₂O)₂]²⁻", "spin": "singlet", "coordination_number": 4, "shape": "distorted seesaw", "opposite_each_other": ["H₂O and H₂O"], "bonds_to_the_centre": [{"donor": "phosphoryl O of C₂H₄O₇P₂", "B3LYP-D4_lengths_Å": [2.135, 2.135], "ωB97M-V_bond_orders": [0.5, 0.51]}, {"donor": "H₂O", "B3LYP-D4_lengths_Å": [2.478, 2.553], "ωB97M-V_bond_orders": [0.25, 0.22]}], "ωB97M-V_charges_e": {"Sn": 1.09, "C₂H₄O₇P₂": -3.13, "H₂O, on average": 0.02}, "the_ligands'_movable_protons_are_on": {"alcohol O": 1}, "most_positive_proton": {"on": "O", "ωB97M-V_charge_e": 0.41, "B3LYP-D4_bond_length_Å": 0.97}, "ωB97M-V_levels_eV": {"highest filled": -9.143, "lowest empty": 0.934}, "ωB97M-V_dipole_D": 17.89, "ωB97M-V_SMD_solvation_energy_kJ_per_mol": -854.0, "CCSD_T1_diagnostic": 0.0157, "B3LYP-D4_zero_point_energy_kJ_per_mol": 352.1, "symmetry_number": 2, "searched": {"relaxations by the learned potential": 308, "constitutions ranked by DFT": 32, "forms that DFT began to relax": 9}, "other_forms": [{"form": "[Sn(C₂H₄O₇P₂)]²⁻", "spin": "singlet", "shape": "trigonal pyramidal", "donors": {"phosphoryl O of C₂H₄O₇P₂": 2, "alcohol O of C₂H₄O₇P₂": 1}, "the_ligands'_movable_protons_are_on": {"phosphoryl O": 1}, "free_energy_above_it_with_no_outer_waters_kJ_per_mol": {"ωB97M-V": -15.9, "PBE0-D3(BJ)": -15.8, "r²SCAN-D4": -10.3, "LC-ωPBE-D3(BJ)": -20.3}}, {"form": "[Sn(C₂H₅O₇P₂)(OH)]²⁻", "spin": "singlet", "shape": "trigonal pyramidal", "donors": {"phosphoryl O of C₂H₅O₇P₂": 2, "OH": 1}, "the_ligands'_movable_protons_are_on": {"phosphoryl O": 1, "alcohol O": 1}, "free_energy_above_it_with_no_outer_waters_kJ_per_mol": {"ωB97M-V": -5.8, "PBE0-D3(BJ)": -3.9, "r²SCAN-D4": -3.2, "LC-ωPBE-D3(BJ)": -7.8}}], "B3LYP-D4_harmonic_wavenumbers_cm⁻¹": "39 74 89 117 144 148 165 188 201 210 228 237 249 256 265 283 289 303 340 350 397 417 442 454 468 486 497 523 534 546 563 581 633 787 881 900 940 953 984 1004 1023 1069 1096 1115 1131 1146 1349 1375 1435 1442 1582 1600 2841 3035 3053 3115 3139 3567 3797 3798", "B3LYP-D4_atoms_Å": "Sn 0.000 0.000 0.000; O -0.735 1.882 0.690; P -0.979 3.244 -0.043; O 0.345 3.746 -0.638; O -1.687 4.203 0.877; C -2.026 2.920 -1.583; C -3.253 3.837 -1.612; O -1.200 3.218 -2.734; P -2.563 1.155 -1.777; O -1.244 0.298 -1.710; O -3.200 1.010 -3.139; O -3.474 0.813 -0.597; H -2.944 4.891 -1.545; H -3.805 3.696 -2.554; H -3.933 3.623 -0.776; O -2.141 -0.618 1.083; O 1.621 1.523 -1.254; H -2.774 -0.100 0.479; H 1.534 1.377 -2.209; H -0.359 3.563 -2.370; H -2.352 -1.556 0.950; H 1.228 2.433 -1.086", "forms_compared_with_outer_waters": {"about": "Each is from its own search, and as DFT left it. Their free energies are by ωB97M-V and the learned potential's vibrations, and are unsure by about 10 kJ/mol. ", "forms": [{"form": "[Sn(C₂H₄O₇P₂)(H₂O)₂]²⁻", "spin": "singlet", "shape": "seesaw", "donors": {"phosphoryl O of C₂H₄O₇P₂": 2, "H₂O": 2}, "the_ligands'_movable_protons_are_on": {"alcohol O": 1}, "free_energy_kJ_per_mol": 0}, {"form": "[Sn(C₂H₄O₇P₂)]²⁻", "spin": "singlet", "shape": "trigonal pyramidal", "donors": {"phosphoryl O of C₂H₄O₇P₂": 2, "alcohol O of C₂H₄O₇P₂": 1}, "the_ligands'_movable_protons_are_on": {"phosphoryl O": 1}, "free_energy_kJ_per_mol": 38}]}, "its_clusters_with_outer_waters": [{"hydrogen_bonds_given_to_the_outer_waters": 2, "hydrogen_bonds_taken_from_them": 10, "ωB97M-V_charge_on_them_e": -0.52, "B3LYP-D4_bonds_to_the_centre_Å": {"phosphoryl O of C₂H₄O₇P₂": [2.132, 2.16], "H₂O": [2.459, 2.534]}, "ωB97M-V_chemical_potential_less_that_with_no_outer_waters_kJ_per_mol": -55.6}], "the_first_cluster's_B3LYP-D4_atoms_Å": "Sn 0.000 0.000 0.000; O -0.212 1.999 0.711; P -0.169 3.388 0.011; O 1.205 3.615 -0.625; O -0.635 4.454 0.980; C -1.325 3.350 -1.478; C -2.222 4.592 -1.510; O -0.519 3.332 -2.673; P -2.353 1.821 -1.556; O -1.370 0.607 -1.557; O -3.093 1.843 -2.892; O -3.275 1.784 -0.338; H -1.606 5.502 -1.483; H -2.811 4.599 -2.439; H -2.912 4.615 -0.657; O -2.205 -0.121 1.244; O 1.696 1.038 -1.446; H -2.695 0.590 0.753; H 1.434 0.951 -2.401; H 0.399 3.501 -2.391; H -2.649 -0.959 0.964; H 1.678 2.006 -1.241; O -5.416 3.280 -3.038; H -6.093 2.596 -3.150; H -4.568 2.776 -2.976; O -3.527 -2.205 0.070; H -3.598 -3.140 0.310; H -3.161 -2.174 -0.854; O 1.890 6.050 -1.587; H 1.501 6.108 -2.472; H 1.649 5.142 -1.265; O -3.113 3.513 1.834; H -3.251 2.927 1.054; H -2.258 3.956 1.623; O -4.877 -0.270 -3.164; H -4.274 0.509 -3.175; H -5.208 -0.260 -2.236; O -2.597 -1.740 -2.447; H -2.085 -0.939 -2.193; H -3.432 -1.357 -2.802; O -1.624 0.579 -4.807; H -1.869 -0.351 -4.678; H -2.165 1.065 -4.132; O 0.367 2.032 4.088; H -0.588 1.844 3.909; H 0.434 2.055 5.054; O 1.029 0.754 -4.068; H 0.070 0.683 -4.308; H 1.446 -0.028 -4.459; O 0.123 7.041 0.413; H 0.751 6.854 -0.317; H -0.196 6.139 0.656; O -5.350 -0.060 -0.401; H -4.663 0.647 -0.367; H -4.860 -0.868 -0.144; O -2.279 1.497 3.536; H -2.243 0.774 2.874; H -2.600 2.265 3.002"}], "run_times": ["a search by a learned potential (OrbMol-v2, with a cheap continuum), with single points and forces by B3LYP-D4 in C-PCM water in PySCF, 2 runs (28 to 29 atoms): 762 to 912 s each on 16 vCPUs (AMD EPYC).", "relaxation of the likeliest forms by B3LYP-D4 in C-PCM water, in PySCF, 2 runs (25 to 29 atoms): 964 to 1,599 s each on 16 vCPUs (AMD EPYC).", "a search by a learned potential (OrbMol-v2, with a cheap continuum), with single points by B3LYP-D4 in C-PCM water in PySCF (3 atoms): 18 s on 8 vCPUs (AMD EPYC).", "relaxation of the likeliest forms by B3LYP-D4 in C-PCM water, in PySCF (3 atoms): 17 s on 4 vCPUs (AMD EPYC).", "vibrations by B3LYP-D4 in C-PCM water, in PySCF (3 atoms): 5 s on 4 vCPUs (AMD EPYC).", "def2-TZVPD single points in PySCF, in four functionals in SMD water, and in ωB97M-V also in C-PCM and a vacuum, 5 runs (3 to 20 atoms): 11 to 1,065 s each on 4 vCPUs (AMD EPYC, Intel Xeon).", "def2-TZVPD single points in PySCF, in four functionals in SMD water, and in ωB97M-V also in C-PCM and a vacuum, 4 runs (22 to 26 atoms): 501 to 990 s each on 8 vCPUs (AMD EPYC, Intel Xeon).", "vibrations by B3LYP-D4 in C-PCM water, in PySCF, 6 runs (16 to 23 atoms): 410 to 1,469 s each on 16 vCPUs (AMD EPYC, Intel Xeon).", "a search for forms with more bound waters by a learned potential (OrbMol-v2, with a cheap continuum), with single points by B3LYP-D4 in C-PCM water in PySCF, 2 runs (25 to 26 atoms): 83 to 101 s each on 8 vCPUs (AMD EPYC).", "a search of outer waters by a learned potential (OrbMol-v2, with a cheap continuum), 4 runs (52 to 59 atoms): 746 to 2,023 s each on 32 vCPUs (AMD EPYC, Intel Xeon).", "relaxation with outer waters by B3LYP-D4 in C-PCM water, in PySCF, 3 runs (56 to 59 atoms): 905 to 3,043 s each on 32 vCPUs (AMD EPYC).", "def2-TZVPD single points in PySCF, in three functionals in SMD water, 4 runs (52 to 59 atoms): 855 to 1,687 s each on 32 vCPUs (AMD EPYC).", "vibrations with outer waters by B3LYP-D4 in C-PCM water, in PySCF, 7 runs (58 to 59 atoms): 2,926 to 5,915 s each on 32 vCPUs (AMD EPYC).", "relaxation with outer waters by B3LYP-D4 in C-PCM water, in PySCF (52 atoms): 1,471 s on 16 vCPUs (Intel Xeon)."]}